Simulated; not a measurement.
{"formula": "TaS2Br2", "space_group": "P-1", "property": "effective masses", "method": {"name": "r²SCAN+rVV10 without spin–orbit coupling or phonons, as the bare bands' conductivity masses, averaged over each edge's carriers at 300 K", "program": "The DFT code and BoltzTraP2 26.3.1", "known_error": "In our tests against HSE06 with spin–orbit coupling, r²SCAN's mean masses were 8% off for the electrons of 12 semiconductors and 13% off for the holes of nine, which were mostly too light."}, "notes": ["A carrier's mass is the harmonic mean over directions.", "The distance to the next band is the least at one k-point, among the states within 0.1 eV of the edge.", "Spin–orbit coupling on its heavy atoms can change the masses markedly.", "Coordinates of k are in the reciprocal axes of the conventional cell.", "The remaining notes are on the crystal's structure and ground state.", "The gap in r²SCAN+rVV10 is typically 20 to 30% too narrow, by our tests."], "values": {"electron_mass_mₑ": 1.5, "electron_masses_by_direction_mₑ": {"at 10° from [110]": 0.68, "at 2° from [1−10]": 2.8, "at 9° from the normal to the ab plane": 8.5}, "electron_mass_within_layers_mₑ": 1.1, "electron_density_of_states_mass_mₑ": 3.1, "effective_density_of_conduction_states_at_300_K_per_cm3": 1.4e+20, "conduction_bottom_at": "near k = (−0.51, 0.47, 0.2)", "distance_to_the_next_conduction_band_eV": 0.6, "hole_mass_mₑ": 2.6, "hole_masses_by_direction_mₑ": {"at 3° from c": 1.2, "at 25° from [1−10]": 5.0, "at 10° from the normal to the ac plane": 11}, "hole_mass_within_layers_mₑ": 4.8, "hole_density_of_states_mass_mₑ": 4.9, "effective_density_of_valence_states_at_300_K_per_cm3": 2.7e+20, "valence_top_at": "near k = (−0.36, 0.29, 0.5)", "distance_to_the_next_valence_band_eV": 0.97}, "structure": {"cell": {"a": 6.542, "b": 6.549, "c": 7.273, "alpha": 90.3, "beta": 112.22, "gamma": 119.63}, "sites": [["Ta", "2i", 0.1261, 0.3762, 0.0008], ["S", "2i", 0.1466, 0.562, 0.312], ["S", "2i", 0.2038, 0.741, 0.8666], ["Br", "2i", 0.2402, 0.0835, 0.2337], ["Br", "2i", 0.3495, 0.3229, 0.7661]], "relaxed_in": "r²SCAN+rVV10", "starting_structure": "a calculated one, made by putting other elements into a structure from the Materials Project or the Crystallography Open Database and relaxing it with the learned potential PET-OMat"}, "ground_state": {"method": "r²SCAN+rVV10", "program": "dft", "energy_above_hull_meV_per_atom": 22, "magnetic_order": "none"}, "run_times": {"this_property": ["r²SCAN+rVV10 single point with band energies, 5 runs (10 atoms, 48 k-points): from 6 s (bands at 141 k-points) to 14 s (bands at 320 k-points) on 16 vCPUs, summing to 48 s.", "r²SCAN+rVV10 single point with band energies (10 atoms, 48 k-points, bands at 2 k-points): 7 s on 4 vCPUs (AMD EPYC).", "BoltzTraP2, band interpolation and Boltzmann transport (10 atoms, 3 bands, 628 irreducible k-points): 9 s on 4 vCPUs (AMD EPYC).", "Together these used 14 vCPU-minutes."]}}